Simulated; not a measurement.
{"material": "amorphous Ni₆₄Ir₁₈P₁₈", "nominal_atomic_percent": {"Ir": 18.0, "Ni": 64.0, "P": 18.0}, "how_its_cells_were_made": "The learned potential PET-MAD-S 1.6 cooled 6 melts of about 100 atoms (starting temperature 1700 to 1900 K) at 19 to 21 K/ps, with its pressure corrected to DFT's, to 45% of their starting temperature, and then to 300 K in a few ps. VASP, in r²SCAN at one k-point, without spin, then relaxed each glass's atoms and volume at 0 K. So fast a quench leaves more disorder than a real glass has, and the composition may really crystallise or unmix.", "cells": 6, "density": {"method": "The volume that VASP's r²SCAN gave after the learned potential's quench.", "known_error": "Against 31 measured amorphous metals it was 3% high on average, and its root-mean-square error in a change was 9%.", "g_per_cm3": 11.1}, "resistivity": {"method": "Calculated by the Kubo–Greenwood formula, in r²SCAN without spin, by our plane-wave PAW DFT code, at 500 eV on a shifted 3×3×3 mesh. The formula's delta function is broadened to a half-width of 0.1 eV at 1/e of its height. The cells' conductivities are averaged over the axes and then over the cells. The structure is VASP's relaxed one, with no thermal motion, so the temperature enters only by the Fermi function. Spin–orbit coupling, localisation beyond the cell, and a real sample's impurities, voids and surfaces are left out.", "known_error": "It narrowly missed our bar on 93 measured amorphous metals with under 40% of Mn, Fe and Co. It was about 10% low on average, and the root-mean-square error of the logarithm was 26% (32% among films), against 53% for one constant. By a split made afterwards, the 71 that are based on transition metals give 21% against 28%, with 83% of clearly different pairs in the right order, where our bar is 85%. All ten that measure over 300 µΩ cm came out at 0.4 to 0.7 of that. Only one of the 93 held nitrogen, and none was a boride or phosphide of an early transition metal.", "numerical_tests": "In tests on other cells, a 4×4×4 mesh moved seven resistivities by −2 to +7%. In PBEsol, 200 atoms moved three glasses' by about 1%, and raised a better conductor's by 19%. Our own sum on VASP's matrix elements agreed within 3% in three cells, in r²SCAN and PBEsol.", "at_300_k_microohm_cm": 121.0, "its_standard_error_over_the_cells": 1.0, "by_cell_microohm_cm": {"1": 120.0, "2": 122.0, "3": 119.0, "4": 126.0, "5": 117.0, "6": 120.0}, "at_other_broadenings_microohm_cm": {"0.05 eV": 122.0, "0.2 eV": 121.0, "0.4 eV": 123.0}, "notes_on_the_results": {"cautions": ["Among the checked alloys that were calculated at 100 to 200 µΩ cm, one constant did as well as this method (22%), so a small difference from another such alloy may not be real."]}}, "thermal_conductivity": {"method": "The electrons' part is from the same Kubo–Greenwood sums, in r²SCAN without spin, by our plane-wave PAW DFT code. The vibrations' part is by the harmonic theory of Allen and Feldman, in r²SCAN without spin, by our plane-wave PAW DFT code. That relaxed the atoms of cells 1 and 2 again, and found the force constants by perturbation theory, at 500 eV and Γ with the levels smeared by 0.2 eV. They were interpolated to 4×4×4 wavevectors, and the theory's delta function was given a standard deviation of 0.61 to 0.62 meV. The structure is frozen at every temperature. Anharmonicity and the long free paths of sound waves are left out.", "known_error": "It failed our check on 17 totals from laboratories, with a root-mean-square error of the logarithm of 44%, against 42% for a guess from one resistivity for all. Without one paper's three Fe–Sn films, whose values are indirect, those are 27 and 39%. By a split made afterwards, the seven non-magnetic ones, all bulk glasses of Zr or Pd, give 9 and 15%, but are too few to judge by. The electrons' part has the resistivity's error. In five non-magnetic glasses the vibrations' part was 0.4 to 0.8 of what the measured total leaves after the Wiedemann–Franz law. Only room temperature was compared.", "total_at_300_k_w_per_m_k": 6.74, "electrons_part_at_300_k_w_per_m_k": 6.11, "their_lorenz_number_v2_per_k2": 2.46e-08, "vibrations_part_at_300_k_w_per_m_k": 0.63, "total_by_temperature_w_per_m_k": {"100 K": 2.5, "150 K": 3.61, "200 K": 4.67, "250 K": 5.71, "300 K": 6.74, "400 K": 8.81, "500 K": 10.9, "600 K": 13.0}}, "thermopower": {"method": "The same Kubo–Greenwood sums, in r²SCAN without spin, by our plane-wave PAW DFT code.", "known_error": "It isn't converged in the mesh or the broadening, and halving or doubling that flipped its sign in about a third of 270 alloys. In three papers' nine glasses, eight of them based on Ca or Ga, its sign was right, and its root-mean-square error was 4 µV/K, against 6 for guessing zero. It didn't follow their changes with composition.", "at_300_k_microvolt_per_k": 1.5, "its_standard_error_over_the_cells": 0.8, "at_other_broadenings_microvolt_per_k": {"0.05 eV": 2.7, "0.2 eV": 1.7}}, "density_of_states": {"method": "Our sums over the same levels, in r²SCAN without spin, by our plane-wave PAW DFT code, each broadened by exp(−x²/s²) with s = 0.15 eV, and counting both spins.", "known_error": "It wasn't checked against measurements. A measured Sommerfeld coefficient is larger than the bare one, by the electrons' coupling to vibrations and spins.", "at_the_fermi_level_per_ev_and_atom": 0.94, "bare_sommerfeld_coefficient_mj_per_k2_and_mole_of_atoms": 2.2, "by_depth_below_the_fermi_level_per_ev_and_atom": {"0.5 eV": 1.7, "1 eV": 1.96, "1.5 eV": 1.86, "2 eV": 1.72, "2.5 eV": 1.65, "3 eV": 1.55, "3.5 eV": 1.21, "4 eV": 0.95, "4.5 eV": 0.82, "5 eV": 0.6, "5.5 eV": 0.41, "6 eV": 0.47, "6.5 eV": 0.43, "7 eV": 0.38, "7.5 eV": 0.34, "8 eV": 0.31}}, "thermodynamics": {"method": "Our harmonic sums over the modes of cells 1 and 2, in r²SCAN without spin, by our plane-wave PAW DFT code, at constant volume and with no part for electrons or spins.", "known_error": "They weren't checked against measurements. They leave out anharmonicity, expansion, the glass transition and the configurational entropy.", "heat_capacity_j_per_g_k": {"100 K": 0.177, "150 K": 0.234, "200 K": 0.264, "250 K": 0.282, "300 K": 0.293, "400 K": 0.304, "500 K": 0.31, "600 K": 0.313}, "vibrational_entropy_at_300_k_j_per_k_and_mole_of_atoms": 30.8, "zero_point_energy_mev_per_atom": 37.3}, "run_times": ["r²SCAN ground state and Kubo–Greenwood sums in our DFT code, 6 runs (100 atoms): 182 to 227 s each on 16 vCPUs (AMD EPYC).", "r²SCAN relaxation, perturbation theory and Allen–Feldman sums in our DFT code, 2 runs (100 atoms): 686 to 702 s each on 16 vCPUs (AMD EPYC)."]}